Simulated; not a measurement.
{"formula": "Sr2ZnSn2OS6", "space_group": "P-42_1m", "property": "an insulator's quasiparticle gap, as photoemission measures it", "method": {"name": "G₀W₀, starting from the crystal as relaxed in r²SCAN", "program": "dft", "settings": {"start": "r²SCAN"}, "as_run": ["G₀W₀ from r²SCAN, by the DFT code, on the structure that r²SCAN relaxed in the DFT code, with the screening's full dependence on frequency and without spin–orbit coupling or phonons."], "by_quantity": ["band gap, least direct gap: G₀W₀ from r²SCAN"], "in_general": "One step of many-body perturbation theory corrects a starting functional's band edges for screened exchange and correlation. Excitons, phonons and spin–orbit coupling, which usually lower absorption edges, are left out. Started from r²SCAN it averaged 0.1 eV above 24 simple solids' measured gaps, and started from HSE06 0.3, scattering by 0.2. From r²SCAN, shallow filled d levels left gaps too narrow, by 1.4 eV in CuCl and 0.5 in ZnO, probably partly because our basis is incomplete. The DFT code calculates the quasiparticle levels. Our own scripts extrapolate them in plane waves and k-points, interpolate the corrections onto the crystal's denser bands, and for heavy atoms may estimate spin–orbit coupling from its effect in r²SCAN."}, "notes": ["G₀W₀ from r²SCAN, by the DFT code, on the structure that r²SCAN relaxed in the DFT code, with the screening's full dependence on frequency and without spin–orbit coupling or phonons."], "values": {"band_gap_by_G₀W₀_from_r²SCAN_in_eV": 3.78, "least_direct_gap_by_G₀W₀_from_r²SCAN_in_eV": 3.79, "excess_of_the_least_direct_gap_over_the_band_gap_by_G₀W₀_from_r²SCAN_in_eV": 0.01}, "structure": {"cell": {"a": 9.702, "c": 6.367}, "sites": [["Sr", "4e", 0.1569, 0.6569, 0.4906], ["Zn", "2a", 0, 0, 0], ["Sn", "4e", 0.3669, 0.8669, 0.931], ["O", "2c", 0, 0.5, 0.2094], ["S", "4e", 0.3662, 0.8662, 0.2978], ["S", "8f", 0.0631, 0.1635, 0.2489]], "relaxed_in": "r²SCAN", "starting_structure": "a measured one from the Crystallography Open Database"}, "notes_on_the_results": {"notes": ["Band gap by G₀W₀: 3.78 eV, indirect, from M to Γ. The least direct gap is 3.79 eV, at Γ. Other k-points, in another valley or along a flat band, lie so near an edge in energy that whether the gap is direct is too close to tell. Taken at face value, the valence band is 0.01 eV lower at Γ than at M.", "In r²SCAN, G₀W₀'s two edge states lie 2.47 eV apart. With bare exact exchange in place of r²SCAN's exchange and correlation they would lie 9.4 eV apart, so screening takes back 5.7 eV. The quasiparticles' weights Z are 0.77 at the top and 0.81 at the bottom.", "Convergence: 12 k-points, with the screening and the empty bands cut off at 100 eV, give an unconverged 3.76 eV. Extrapolating the mesh, from 6 and 12 points, changes that by +0.01 eV. Extrapolating the basis, by runs with harder PAW files and cutoffs of up to 260 eV on a coarser mesh, and by a remainder that is fitted to higher cutoffs in small cells, changes it by +0.01 eV. The numerical error is about ±0.06 eV, mostly from the basis."], "on_the_method": {"caveats": ["The numerical error is about ±0.06 eV, mostly from the basis."], "uncertainty_of_the_calculation": {"band gap": "0.06 eV"}}}, "run_times": {"this_calculation": ["G₀W₀@r²SCAN quasiparticle energies with their ground state, 3 runs (24 atoms): from 2.0 min (12 k-points, 1,463 bands, 100 eV screening cutoff) to 3.0 min (2 k-points, 3,010 bands, 165 eV screening cutoff) on 16 vCPUs, summing to 7.7 min.", "G₀W₀@r²SCAN quasiparticle energies with their ground state, 2 runs (24 atoms, 2 k-points): 42 s (1,463 bands, 100 eV screening cutoff) and 92 s (1,590 bands, 105 eV screening cutoff) on 4 vCPUs (AMD EPYC).", "G₀W₀@r²SCAN quasiparticle energies with their ground state (24 atoms, 2 k-points, 5,831 bands, 260 eV screening cutoff): 2.0 min on 60 vCPUs (AMD EPYC).", "r²SCAN single point with band energies (24 atoms, 16 k-points, bands at 3 k-points): 15 s on 4 vCPUs (AMD EPYC).", "r²SCAN+SOC single point with band energies (24 atoms, 16 k-points, with a search for the band edges over many further k-points): 33 s on 16 vCPUs (AMD EPYC).", "Together these used 4.4 vCPU-hours."]}}